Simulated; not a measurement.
{"formula": "KRe4O8F13", "space_group": "C2", "property": "Bader charges", "method": {"name": "r²SCAN+rVV10, with Bader's analysis of the density", "program": "our DFT code", "known_error": "In our tests on over 100 crystals, our DFT code's and VASP's mean charges of an element differed by 0.01 e in the median, and by about 0.3 e at most, in perchlorates, where our DFT code's match a calculation with all the electrons."}, "notes": ["Sites are numbered by element in the order of the structure's list, and are given only where an element's atoms differ by 0.05 e or more.", "A Bader charge is not an oxidation state: in a salt it's usually smaller, and in an alloy it also counts how the atoms share the space.", "Our own script averages the atoms' charges, and gives any maximum of the density on a bond between two like atoms of a non-metal or metalloid to those atoms.", "The values leave out spin–orbit coupling.", "The remaining notes are on the crystal's structure and ground state.", "The gap of a halide in r²SCAN+rVV10 is typically 25 to 35% too narrow, by our tests."], "caution": "The crystal's structure or ground state is in some doubt; see the notes after the results.", "structure": {"cell": {"a": 27.065, "b": 4.909, "c": 5.348, "beta": 95.62}, "sites": [["K", "2a", 0, 0.0536, 0], ["Re", "4c", 0.0759, 0.4692, 0.5584], ["Re", "4c", 0.1971, 0.0056, 0.1139], ["O", "4c", 0.0816, 0.2992, 0.2875], ["O", "4c", 0.1327, 0.5985, 0.6317], ["O", "4c", 0.1453, 0.8232, 0.1329], ["O", "4c", 0.1829, 0.3031, 0.2419], ["F", "2b", 0, 0.3188, 0.5], ["F", "4c", 0.0448, 0.6, 0.8456], ["F", "4c", 0.0464, 0.7755, 0.4042], ["F", "4c", 0.0826, 0.1565, 0.7575], ["F", "4c", 0.1859, 0.1021, 0.7804], ["F", "4c", 0.2327, 0.6833, -0.0533], ["F", "4c", 0.2352, 0.8654, 0.3859]], "relaxed_in": "r²SCAN+rVV10", "starting_structure": "a calculated one from the Materials Project"}, "values": {"mean_charges_e": {"K": 0.92, "Re": 3.21, "O": -0.69, "F": -0.63}, "charges_of_unlike_sites_e": {"O1": -0.74, "O2": -0.68, "O3": -0.68, "O4": -0.67, "F1": -0.76, "F2": -0.67, "F3": -0.6, "F4": -0.61, "F5": -0.57, "F6": -0.72, "F7": -0.55}, "mean_basin_volumes_Å3": {"K": 18.1, "Re": 9.0, "O": 15.4, "F": 13.5}}, "ground_state": {"method": "r²SCAN+rVV10", "program": "our DFT code", "energy_above_hull_meV_per_atom": 2, "magnetic_order": "none"}, "notes_on_the_results": {"notes": ["The remaining notes are on the crystal's structure and ground state.", "The crystal's relaxation moved far from the starting structure."]}, "run_times": {"this_property": ["Our DFT code, r²SCAN+rVV10 single point with Bader charges (26 atoms, 100 k-points): 14 s on 16 vCPUs (AMD EPYC)."]}}